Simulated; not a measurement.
{"formula": "Bi12GeO20", "space_group": "I23", "property": "relaxed structure and ground state", "method": {"name": "vdW-DF-cx", "program": "VASP 6.6.1", "in_general": "The crystal is relaxed with density functional theory in VASP, a plane-wave PAW code, using vdW-DF-cx, a nonlocal van der Waals functional, with spin. DFT starts from a learned potential's guess (PET-MAD or PET-OMat) where that lies near the starting structure, and from the starting structure too where the guess goes far. A few collinear magnetic orders are tried wherever a moment survives, and the relaxation keeps the starting symmetry unless such an order lowers it. All this is at 0 K, for perfectly ordered crystals, without zero-point energy, spin–orbit coupling or a Hubbard U. VASP gives the energies, forces and stresses, and our own optimiser moves the atoms and the cell, with the stress corrected for the finite cutoff.", "caveats": ["Spin–orbit coupling, which is left out, may narrow this gap. In our tests on 266 insulators with bismuth, pooled over methods from PBE and r²SCAN to hybrids and G₀W₀, it took 0.45 eV off the gap in the median, and up to 1.7."]}, "structure": {"cell": {"a": 10.113}, "sites": [["Bi", "24f", 0.0145, 0.1752, 0.6803], ["Ge", "2a", 0, 0, 0], ["O", "8c", 0.1016, 0.1016, 0.1016], ["O", "8c", 0.3035, 0.3035, 0.3035], ["O", "24f", 0.0115, 0.3673, 0.2439]], "relaxed_in": "vdW-DF-cx", "starting_structure": "a measured one from the Crystallography Open Database", "before_relaxation": {"space_group": "I23", "cell": {"a": 10.145}, "sites": [["Bi", "24f", 0.0157, 0.1759, 0.6816], ["Ge", "2a", 0, 0, 0], ["O", "8c", 0.0977, 0.0977, 0.0977], ["O", "8c", 0.3019, 0.3019, 0.3019], ["O", "24f", 0.0145, 0.3655, 0.2477]]}}, "values": {"volume_Å3_per_atom": 15.67, "density_g_per_cm3": 9.31, "formation_energy_eV_per_atom": -1.353, "band_gap_eV": 2.37, "least_direct_gap_eV": 2.71, "magnetic_order": "none"}, "measured": ["Measured at an unlisted temperature: a = 10.145 Å (Abrahams et al., Journal of Chemical Physics 47, 4034, 1967; COD 1534137). The relaxed volume is 0.9% smaller. In the measured cell, the relaxed fractional coordinates put every atom within 0.07 Å of its measured place. One Ge atom's 4 nearest O in the measured crystal lie at a mean of 1.72 Å, and in the relaxed one the same atoms lie at a mean of 1.78 Å. Either the calculation or the measurement may be at fault, since published coordinates are often much less sure than the cell."], "notes_on_the_results": {"notes": ["Relaxed Bi₁₂GeO₂₀: space group I23, 33 atoms in the primitive cell, 15.67 Å³ per atom, 9.31 g/cm³", "Neighbours: Bi has 6 O (3 at 2.11 to 2.24, 2 at 2.58 to 2.61 and 1 at 3.03 Å) [1 more O at 3.13 Å]. Ge has 4 O at 1.78 Å [GeO₄ tetrahedron]. O1 has 1 Ge at 1.78 Å and 3 Bi at 2.61 Å. O2 has 3 Bi at 2.23 Å. O3 has 4 Bi (2 at 2.11 to 2.24, 1 at 2.58 and 1 at 3.03 Å, the nearest two 117° apart). The shortest Bi–Bi distance is 3.56 Å and Bi–Ge 3.69 Å.", "Formation energy: −1.353 eV per atom, from rhombohedral Bi (space group R-3m), Ge (space group Fd-3m) and O₂ molecules.", "Magnetism: no moments survive from a start with parallel spins.", "Band gap (vdW-DF-cx): 2.37 eV, indirect, from Γ to H. The least direct gap is 2.71 eV, at a point near k = (0.6, 0, 0). Spin–orbit coupling, which is left out, may narrow this gap. In our tests on 266 insulators with bismuth, pooled over methods from PBE and r²SCAN to hybrids and G₀W₀, it took 0.45 eV off the gap in the median, and up to 1.7. Here k is in the reciprocal axes of the conventional cell."]}, "run_times": {"this_calculation": ["VASP, vdW-DF-cx single point (33 atoms, 2×2×2 k-mesh, spin-polarised, light settings): 9.6 min on 32 vCPUs (AMD EPYC).", "The learned potential PET-OMat, finite-difference Hessian to precondition DFT's relaxation, 2 runs (33 atoms): 12 s each on 4 vCPUs (AMD EPYC).", "VASP, vdW-DF-cx relaxation, 2 runs (33 atoms): 5.9 min (2×2×2 k-mesh, 4 steps) and 9.8 min (4×4×4 k-mesh, 3 steps) on 32 vCPUs.", "VASP, vdW-DF-cx single point with band energies (33 atoms, 3×3×3 k-mesh, bands at 62 k-points): 13 min on 32 vCPUs (AMD EPYC).", "Together these used 20 vCPU-hours."]}}